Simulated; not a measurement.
{"formula": "CsMnZr6I14", "space_group": "Cmce", "property": "Bader charges", "method": {"name": "r²SCAN+rVV10, with Bader's analysis of the density", "program": "our DFT code", "known_error": "In our tests on over 100 crystals, our DFT code's and VASP's mean charges of an element differed by 0.01 e in the median, and by about 0.3 e at most, in perchlorates, where our DFT code's match a calculation with all the electrons."}, "notes": ["Sites are numbered by element in the order of the structure's list, and are given only where an element's atoms differ by 0.05 e or more.", "A Bader charge is not an oxidation state: in a salt it's usually smaller, and in an alloy it also counts how the atoms share the space.", "Our own script averages the atoms' charges, and gives any maximum of the density on a bond between two like atoms of a non-metal or metalloid to those atoms.", "The values leave out spin–orbit coupling.", "The remaining notes are on the crystal's structure and ground state.", "The gap of a halide in r²SCAN+rVV10 is typically 25 to 35% too narrow, by our tests."], "values": {"mean_charges_e": {"Cs": 0.84, "Mn": -2.12, "Zr": 1.62, "I": -0.6}, "charges_of_unlike_sites_e": {"Zr1": 1.58, "Zr2": 1.64, "I1": -0.58, "I2": -0.64, "I3": -0.64, "I4": -0.59, "I5": -0.59}, "mean_basin_volumes_Å3": {"Cs": 39.8, "Mn": 23.3, "Zr": 15.6, "I": 43.5}}, "structure": {"cell": {"a": 16.135, "b": 14.437, "c": 13.162}, "sites": [["Cs", "4a", 0, 0, 0], ["Mn", "4b", 0.5, 0, 0], ["Zr", "8f", 0, 0.14, 0.3967], ["Zr", "16g", 0.1103, 0.0677, 0.6111], ["I", "8d", 0.2471, 0, 0], ["I", "8e", 0.25, 0.3459, 0.25], ["I", "8f", 0, 0.1606, 0.7603], ["I", "16g", 0.1253, 0.0886, 0.2484], ["I", "16g", 0.1257, 0.2456, 0.5052]], "relaxed_in": "r²SCAN+rVV10", "starting_structure": "a measured one from the Crystallography Open Database"}, "ground_state": {"method": "r²SCAN+rVV10", "program": "our DFT code", "energy_above_hull_meV_per_atom": 0, "magnetic_order": "none"}, "run_times": {"this_property": ["Our DFT code, r²SCAN+rVV10 single point with Bader charges (44 atoms, 32 k-points): 3.0 min on 16 vCPUs (Intel Xeon)."]}}